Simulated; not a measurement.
{"conductor": "CoAl (CsCl type)", "space_group": "Pm-3m (221)", "shape": "a free-standing (110) film", "atoms_in_the_bare_cut's_repeat": "Al6Co6", "cover_on_the_upper_face": "N", "nominal_thickness_nm_at_PBEsol's_lattice": 1.2, "series": ["The (110) films of CoAl (CsCl type), with N on the upper face", "Covers on the 1.20 nm (110) film of CoAl (CsCl type)"], "about": "The ballistic conductance counts the channels that are open along the current, with the atoms at rest. It's the most that this perfect periodic structure could pass, with ideal contacts, and isn't a resistivity: a real line conducts far less once it's longer than a mean free path, and roughness can scatter its surface's states most.", "method": "Plane-wave PAW DFT in VASP, in PBEsol, r²SCAN and RPBE, at 450 eV, with the datasets N, Al and Co, about 13 Å of vacuum and no dipole correction. The structure is PBEsol's, and in r²SCAN and RPBE it's scaled evenly to that method's own bulk volume, without being relaxed again. The self-consistent run, which gives the work function, has a Gaussian smearing of 0.06 eV, and k-points that span 60 Å or more. In its fixed potential we took the bands and their slopes at 1712 k-points in PBEsol, on a mesh that is 3 times as fine near the Fermi level. Our own script then continued each level linearly across its cell of that mesh, found the chemical potential at 300 K, and averaged the number of open channels over the electrons' energies. The bulk's values are calculated likewise, along the same direction. The nominal thickness is that of a layer that holds the conductor's atoms at the bulk's mean volume for an atom. The adsorption energy is over the bare film and half of a molecule of N2, at 0 K and with no zero-point energy, so a negative one binds. 1 fΩ m² is 10⁻¹⁵ Ω m², and one quantum is 77.5 µS.", "structure_found_by": "It's a flat cut through the crystal. It keeps PBEsol's bulk lattice along its plane, in the shortest repeat. PBEsol relaxed all its atoms, both as cut and from a shaken start with no symmetry. The shaken one ended no lower, to within 5 meV, so PBEsol then relaxed the other. Longer repeats and other packings weren't searched, so it needn't be the lowest form, and a real film might reconstruct or break up. One N atom in each repeat was then set on the upper face at 6 places in turn, and the whole film was shaken and relaxed in PBEsol. Those ended up to 0.13 eV apart, and PBEsol relaxed the lowest, in any symmetry that it nearly had and that cost it no energy. It did the same for the next that was over 0.02 eV higher, and this is the lower of the two. Other coverages, other orders and starts beneath the face weren't tried. The cover has one atom in each repeat of the bare film, or 8.9 per nm². It's perfectly ordered, so it changes the bands but scatters nothing. Its atoms lie 2.8 Å apart, in rows that are 4.0 Å apart and run at 0° to [001] and 90° to [1-10]. PBEsol's relaxation has 0.1 eV of smearing, and k-points that span 40 Å or more. With those it also tried a start with parallel moments and one with mixed signs. No moment of 0.1 μB stayed that lowers the cell by 3 meV, so the final runs start with no spin.", "tests": "Our sums gave free electrons' exact conductance within 1% in one, two and three dimensions, but they can miscount at a node or a small gap, usually upwards, unless the mesh there is very fine. Several metals' bulk conductances are within about 1% of those that a second code, our DFT code, gave by another method, and CoSi's and CuAl2's within 3%. A finer mesh moved most tested bulks' by at most about 1%. In seven films, of Cu, Ru, Mo, NiAl, MoP, CoSi and NbAs, a cutoff of 600 eV, 5 Å more vacuum, denser k-points or a finer mesh for the bands moved r²SCAN's conductance by at most 1.1%, its excess energy by 0.4% and its work function by 0.03 eV (0.7%). ", "lab_check": "The conductance hasn't been checked against measurements. The work functions missed our check, on 24 clean faces of ten elements, in films of 1.5 nm or more, against Derry, Kern and Worth's recommended values (as arXiv:1902.07811 quotes them). On average r²SCAN's were 0.28 eV (5.9%) off, PBEsol's 0.20 eV (4.2%) and RPBE's 0.41 eV (8.7%), mostly too low, where our mark was 5%. Their changes between faces were 38 to 43% off, against a mark of 35%, though about 89% had the right sign.", "doubts": ["Some of these results are doubtful; see the notes after them."], "results": {"PBEsol": {"ballistic_conductance_along": {"[001]": {"in_quanta_of_2e2_over_h_per_nm_of_width": 7.66, "per_area_of_the_cross_section_per_fOhm_m2": 0.495, "the_bulk's_per_fOhm_m2": 0.486, "over_the_bulk's": 1.02, "over_the_bare_film's": 0.764, "quanta_with_the_chemical_potential_shifted_by_eV": {"-0.2": 9.73, "-0.1": 8.78, "+0.1": 7.92, "+0.2": 8.18}, "conductivity_over_the_bulk's_if_all_states_had_one_lifetime": 0.649}, "[1-10]": {"in_quanta_of_2e2_over_h_per_nm_of_width": 4.38, "per_area_of_the_cross_section_per_fOhm_m2": 0.283, "the_bulk's_per_fOhm_m2": 0.436, "over_the_bulk's": 0.65, "over_the_bare_film's": 0.679, "quanta_with_the_chemical_potential_shifted_by_eV": {"-0.2": 6.22, "-0.1": 5.47, "+0.1": 5.74, "+0.2": 7.5}, "conductivity_over_the_bulk's_if_all_states_had_one_lifetime": 0.389}}, "density_of_states_at_the_chemical_potential_per_eV_and_atom_of_the_conductor": 0.458, "the_bulk's_density_of_states": 0.343, "mean_of_the_two_faces'_work_functions_eV": 5.24, "adsorption_energy_eV_per_atom": 0.06}, "r²SCAN": {"lengths_scaled_by": 0.9994, "ballistic_conductance_along": {"[001]": {"in_quanta_of_2e2_over_h_per_nm_of_width": 6.87, "per_area_of_the_cross_section_per_fOhm_m2": 0.445, "the_bulk's_per_fOhm_m2": 0.416, "over_the_bulk's": 1.07, "over_the_bare_film's": 0.655, "quanta_with_the_chemical_potential_shifted_by_eV": {"-0.2": 9.67, "-0.1": 8.37, "+0.1": 7.44, "+0.2": 7.47}, "conductivity_over_the_bulk's_if_all_states_had_one_lifetime": 0.683}, "[1-10]": {"in_quanta_of_2e2_over_h_per_nm_of_width": 4.21, "per_area_of_the_cross_section_per_fOhm_m2": 0.272, "the_bulk's_per_fOhm_m2": 0.379, "over_the_bulk's": 0.718, "over_the_bare_film's": 0.647, "quanta_with_the_chemical_potential_shifted_by_eV": {"-0.2": 6.52, "-0.1": 5.87, "+0.1": 4.98, "+0.2": 6.66}, "conductivity_over_the_bulk's_if_all_states_had_one_lifetime": 0.482}}, "density_of_states_at_the_chemical_potential_per_eV_and_atom_of_the_conductor": 0.377, "the_bulk's_density_of_states": 0.299, "mean_of_the_two_faces'_work_functions_eV": 5.26, "adsorption_energy_eV_per_atom": 0.25}, "RPBE": {"lengths_scaled_by": 1.0172, "ballistic_conductance_along": {"[001]": {"in_quanta_of_2e2_over_h_per_nm_of_width": 7.38, "per_area_of_the_cross_section_per_fOhm_m2": 0.469, "the_bulk's_per_fOhm_m2": 0.467, "over_the_bulk's": 1.0, "over_the_bare_film's": 0.744, "quanta_with_the_chemical_potential_shifted_by_eV": {"-0.2": 9.23, "-0.1": 8.64, "+0.1": 7.64, "+0.2": 8.22}, "conductivity_over_the_bulk's_if_all_states_had_one_lifetime": 0.631}, "[1-10]": {"in_quanta_of_2e2_over_h_per_nm_of_width": 4.34, "per_area_of_the_cross_section_per_fOhm_m2": 0.276, "the_bulk's_per_fOhm_m2": 0.419, "over_the_bulk's": 0.66, "over_the_bare_film's": 0.683, "quanta_with_the_chemical_potential_shifted_by_eV": {"-0.2": 6.16, "-0.1": 5.62, "+0.1": 5.79, "+0.2": 7.41}, "conductivity_over_the_bulk's_if_all_states_had_one_lifetime": 0.403}}, "density_of_states_at_the_chemical_potential_per_eV_and_atom_of_the_conductor": 0.495, "the_bulk's_density_of_states": 0.374, "mean_of_the_two_faces'_work_functions_eV": 5.06, "adsorption_energy_eV_per_atom": 0.57}}, "agreement_on_the_conductance_per_area": {"[001]": {"range_across_methods_as_percent_of_their_mean": 11, "it_is": "within 3% of the bulk's in at least one method"}, "[1-10]": {"range_across_methods_as_percent_of_their_mean": 4, "it_is": "below the bulk's in every method"}}, "inside_the_film": {"about": "In PBEsol. The shares of the conductance along [001] weigh each state by its projections on the atoms' spheres, which favour d orbitals.", "layers": 6, "spacings_of_the_top_layers_in_the_bulk_and_here_A": [[1.996, 2.081], [1.996, 1.998], [1.996, 1.998]], "the_cover": {"atoms_per_nm2": 8.9, "height_over_the_conductor's_highest_atom_A": 0.9, "bonds_within_1.25_times_its_shortest_A": {"Co": [1.78, 1.78], "Al": [1.89]}, "percent_of_the_conductance": 4.8}, "percent_of_the_conductance_by_layer_from_the_top": [["AlCo", 18.8], ["AlCo", 13.9], ["AlCo", 10.7], ["AlCo", 10.6], ["AlCo", 15.4], ["AlCo", 25.7]]}, "structure_in_PBEsol": {"repeat_A": [[2.8232, 0.0, 0.0], [0.0, 3.9926, 0.0]], "currents'_directions": {"[001]": [1.0, 0.0, 0.0], "[1-10]": [0.0, 1.0, 0.0]}, "atoms_A": [["Al", 1.358, 0.01, 7.417], ["Co", -0.054, 2.007, 7.62], ["Al", 1.358, 2.006, 9.524], ["Co", -0.054, 0.011, 9.536], ["Al", 1.358, 0.012, 11.502], ["Co", -0.054, 2.009, 11.538], ["Al", 1.358, 2.005, 13.534], ["Co", -0.054, 0.01, 13.502], ["Al", 1.358, 0.014, 15.463], ["Co", -0.054, 2.0, 15.569], ["Al", 1.358, 2.109, 17.642], ["Co", -0.054, 0.004, 17.553], ["N", 1.358, 0.452, 18.541]]}, "notes_on_the_results": {"doubts": ["In PBEsol the cover is unstable to its molecules at this coverage."]}, "run_times": ["PBEsol relaxation of a bulk crystal, in VASP (2 atoms): 5 s on 16 vCPUs (AMD EPYC).", "PBEsol bands of a bulk crystal, in VASP (2 atoms): 82 s on 16 vCPUs (AMD EPYC).", "r²SCAN relaxation of a bulk crystal, in VASP, 2 runs (2 atoms): 16 to 30 s each on 16 vCPUs (AMD EPYC).", "r²SCAN bands of a bulk crystal, in VASP (2 atoms): 194 s on 16 vCPUs (AMD EPYC).", "RPBE relaxation of a bulk crystal, in VASP, 2 runs (2 atoms): 6 to 12 s each on 16 vCPUs (AMD EPYC).", "RPBE bands of a bulk crystal, in VASP (2 atoms): 70 s on 16 vCPUs (AMD EPYC).", "PBEsol relaxation of a film, in VASP, 14 runs (12 to 13 atoms): 58 to 1,274 s each on 16 vCPUs (AMD EPYC, Intel Xeon).", "PBEsol single point of a film, in VASP, 7 runs (12 to 13 atoms): 142 to 323 s each on 16 vCPUs (AMD EPYC, Intel Xeon).", "PBEsol bands of a film, in VASP, 2 runs (12 to 13 atoms): 1,758 to 2,395 s each on 16 vCPUs (Intel Xeon).", "PBEsol single point of a bulk crystal, in VASP (2 atoms): 19 s on 16 vCPUs (AMD EPYC).", "r²SCAN bands of a film, in VASP, 2 runs (12 to 13 atoms): 6,129 to 8,408 s each on 16 vCPUs (AMD EPYC).", "r²SCAN single point of a bulk crystal, in VASP (2 atoms): 67 s on 16 vCPUs (AMD EPYC).", "RPBE bands of a film, in VASP, 2 runs (12 to 13 atoms): 1,917 to 3,162 s each on 16 vCPUs (AMD EPYC, Intel Xeon).", "RPBE single point of a bulk crystal, in VASP (2 atoms): 67 s on 16 vCPUs (AMD EPYC).", "PBEsol relaxation of a film, in VASP, which ended unfinished, 2 runs (13 atoms): 1,247 to 1,374 s each on 16 vCPUs (AMD EPYC).", "PBEsol relaxation of a molecule, in VASP, 2 runs (2 atoms): 8 to 25 s each on 16 vCPUs (AMD EPYC, Intel Xeon).", "PBEsol single point of a molecule, in VASP (2 atoms): 11 s on 16 vCPUs (AMD EPYC).", "r²SCAN single point of a film, in VASP (12 atoms): 340 s on 16 vCPUs (AMD EPYC).", "r²SCAN relaxation of a molecule, in VASP, 2 runs (2 atoms): 21 to 35 s each on 16 vCPUs (AMD EPYC).", "r²SCAN single point of a molecule, in VASP (2 atoms): 20 s on 16 vCPUs (AMD EPYC).", "RPBE single point of a film, in VASP (12 atoms): 124 s on 16 vCPUs (AMD EPYC).", "RPBE relaxation of a molecule, in VASP, 2 runs (2 atoms): 7 to 18 s each on 16 vCPUs (AMD EPYC, Intel Xeon).", "RPBE single point of a molecule, in VASP (2 atoms): 19 s on 16 vCPUs (AMD EPYC)."]}